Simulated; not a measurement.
{"formula": "Sn4Bi3", "space_group": "R-3m", "property": "optical response and colour of a metal", "method": {"name": "r²SCAN+rVV10", "program": "dft", "known_error": "In our tests on 21 metals, its reflectance near 633 nm missed the measured one by 4 percentage points in the median, but by 19 to 28 in copper, TiN and AuAl₂, and in an earlier test by 38 in VN."}, "notes": ["The spectrum is that of independent particles, without local fields or spin–orbit coupling. The free electrons' damping isn't calculated, but taken as 0.1 eV. The transitions between bands are smeared by 0.1 eV, and their lifetimes, which would smooth peaks and dips, are left out.", "A reflectance is a flat surface's at normal incidence, and the colour is that of its mirror reflection in daylight. They and ε are means over polarisations. The film is free-standing and has that mean ε, and the sunlight is AM1.5G. The sphere is far smaller than the wavelength, and a value for a range is a mean over photon energy.", "The lowest plasmon is taken as the first energy at which ε₁ rises through zero with an ε₂ under 2, or under 5 if that zero is sharp. The strongest peak of energy loss can lie far higher."], "values": {"unscreened_plasma_energy_of_free_electrons_eV": 7.1, "least_unscreened_plasma_energy_over_polarisations_eV": 6.04, "polarisation_of_plasmon_and_onset": "across c", "lowest_plasmon_eV": 5.0, "interband_onset_eV": null, "reflectance_percent": {"450 nm": 93, "550 nm": 93, "633 nm": 93, "650 nm": 93}, "permittivity_at_633_nm": {"ε1": -40, "ε2": 10}, "interband_ε2": {"0.5 eV": 311, "0.75 eV": 148, "1 eV": 93, "1.25 eV": 48, "1.5 eV": 25, "2 eV": 8.6, "3 eV": 2.0, "5 eV": 0.89}, "plasmonic_quality_−ε1/ε2_at_633_nm": 4.0, "colour_CIELAB": {"L*": 97, "a*": 0, "b*": 0, "C*": 0}, "sunlight_absorbed_by_an_opaque_piece_percent": 8, "daylight_through_a_10_nm_film_percent": 19, "width_of_hyperbolic_range_eV": 0.0, "absorption_of_a_small_sphere_in_water_um2_per_um3": {"400 to 700 nm": 3.0, "700 to 1350 nm": 0.74}, "mean_interband_ε2_from_800_to_2500_nm": 114}, "structure": {"cell": {"a": 4.432, "c": 37.944}, "sites": [["Sn", "6c", 0, 0, 0.143], ["Sn", "6c", 0, 0, 0.2861], ["Bi", "3a", 0, 0, 0], ["Bi", "6c", 0, 0, 0.4311]], "relaxed_in": "r²SCAN+rVV10", "starting_structure": "a calculated one from the Alexandria database"}, "ground_state": {"method": "r²SCAN+rVV10", "program": "dft", "energy_above_hull_meV_per_atom": 79, "magnetic_order": "none"}, "notes_on_the_results": {"notes": ["The free electrons' plasma energy is 7.10 eV (7.6 across c and 6.0 along c). The plasmon is given for light polarised across c, where the crystal conducts best. With the transitions between bands, the lowest plasmon lies at 5.00 eV, where that polarisation's ε₁ rises through zero and ε₂, with the free electrons' part, is 0.95. By axis, the lowest plasmons are: 5.00 eV across c and 4.99 eV (a zero at 0.36 eV is too damped) along c.", "Up to 8 eV, the mean ε₂ of the transitions between bands has local peaks of 316 at 0.5 eV and 7.6 at 5.9 eV. For light polarised across c, the ε₂ of the transitions between bands is already over 1 at 0.3 eV, the lowest energy that is looked at, so no onset is given. But it falls under 1 higher up. Counting only energies below 5 eV, it stays there longest from 3.69 eV, and that stretch ends at 5.02 eV. A clear window, in which it stays under 1 just above the plasmon, is looked for only where the plasmon lies under 5 eV.", "Between 0.5 and 5 eV, a small sphere of it in water absorbs with its most prominent peak at 4.49 eV, where its cross-section for each volume is 673 μm² per μm³ and ε is −3.5 + 0.70i. The sphere's plasmon needs ε₁ near −3.5 and a small ε₂.", "From 0.36 eV to 0.46 eV, ε₁ is negative for one polarisation and positive for another. But to count as hyperbolic it has to be larger in size than ε₂ in both, and no such range is 0.05 eV wide. Within that stretch it comes nearest at 0.40 eV, where ε is −174 + 296i across c and 22 + 382i along c.", "The remaining notes are on the crystal's structure and ground state.", "The crystal's relaxation began in space group C2/m with 7 atoms in the primitive cell, and ended within 0.03 Å of the higher symmetry of space group R-3m."]}, "run_times": {"this_property": ["r²SCAN+rVV10 single point with independent-particle optics (7 atoms, 392 k-points, 111 bands, k·p interpolation between the k-points): 2.2 min on 4 vCPUs (Intel Xeon)."]}}